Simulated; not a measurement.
{"formula": "Zr5FeSb2", "space_group": "I4/mcm", "property": "magnetic ground state among collinear orders", "method": {"name": "r²SCAN", "program": "dft", "known_error": "On metals of V to Ni other than oxides and halides in our tests, it told rightly whether a magnet has a net moment or is an antiferromagnet in 82 of 96, made strong magnets' net moments 14% too large on average, and gave moments to 13 of 22 that have no magnetic order. Its competing phases and elements may have used any of our builds. Put on one zero, their energies agreed within 0.13 meV per atom in nine of ten, but about one magnetic run in fifty ended in another state."}, "notes": ["The moments are spins alone, and a site's is that within a sphere whose radius is about 0.4 of its atom's shortest bond.", "A label such as Zr1 counts that element's sites, in the structure's order.", "The values with spin–orbit coupling rest on a further run, with no atom moved and the spins started along c. All the others leave it out.", "The polarisation is averaged over about 0.1 eV.", "Moments that are too large can reverse the polarisation's sign, as they do in iron.", "r²SCAN puts the magnetic metals Cr, Fe and Co too low in energy beside many of their compounds, so one that has been made can seem unstable, most of all where that element is among its competing phases.", "In our tests r²SCAN made most magnetic metals' net moments too large, a few by over half. A weak moment can be several times too large, and even a large one may not be real."], "caution": "Some of these results are doubtful; see the notes after them.", "structure": {"cell": {"a": 11.107, "c": 5.522}, "sites": [["Zr", "4b", 0, 0.5, 0.25], ["Zr", "16k", 0.0747, 0.2076, 0], ["Fe", "4a", 0, 0, 0.25], ["Sb", "8h", 0.1633, 0.6633, 0]], "relaxed_in": "r²SCAN", "starting_structure": "a guess, made by putting other elements into a structure that a learned potential had relaxed, and scaling its cell"}, "values": {"magnetic_order": "ferromagnetic", "kind_of_order_is_decided_in_this_method": true, "net_moment_μB_per_formula_unit": 2.78, "magnetisation_T": 0.19, "site_moments_μB": {"Zr1": 0.13, "Zr2": -0.03, "Fe": 2.77}, "spin_polarisation_at_fermi_level_percent": 26, "with_spin_orbit": {"sizes_of_spin_moments_μB": {"Fe": 2.77}, "net_spin_moment_μB_per_formula_unit": 2.81}, "without_it_on_the_same_k_points": {"sizes_of_spin_moments_μB": {"Fe": 2.78}, "net_spin_moment_μB_per_formula_unit": 2.81}, "list_of_orders": [{"order": "parallel spins", "energy_meV_per_magnetic_atom": 0}, {"order": "spins opposed in none of the Fe–Fe pairs at 2.76 Å and 1/4 at 7.85 Å", "energy_meV_per_magnetic_atom": 5.4}, {"order": "spins opposed in none of the Fe–Fe pairs at 2.76 Å and half at 7.85 Å", "energy_meV_per_magnetic_atom": 13.9}, {"order": "spins opposed in none of the Fe–Fe pairs at 2.76 Å and all at 7.85 Å", "energy_meV_per_magnetic_atom": 28}, {"order": "spins opposed in all of the Fe–Fe pairs at 2.76 Å and none at 7.85 Å", "energy_meV_per_magnetic_atom": 185}]}, "ground_state": {"method": "r²SCAN", "program": "dft", "energy_above_hull_meV_per_atom": 25}, "notes_on_the_results": {"notes": ["By their coarse meshes of k-points, the list's energies can be several meV off.", "This is the lowest state found from ten collinear starts. The list's distances and energies, per Fe, are from rougher runs with fewer k-points, on the structure relaxed from parallel spins. With the two compared states relaxed and with the full k-points, the best other state of short period (spins opposed in none of the pairs at 2.76 Å and half at 7.85 Å) lies 12.4 meV per Fe higher. An order that turns over less often, as with two layers up and two down, or unevenly, as with one spin in four, lies closer to parallel spins, at +4.7 meV per Fe with the full k-points, but isn't counted as the best other state. The list leaves out further states, from +119 up."]}}